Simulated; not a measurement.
{"material": "amorphous SiO₂/largely crystalline HfO₂ with an oxide layer of 50% Al and 50% Ga", "family": "dipole layers between amorphous silica and largely crystalline hafnia", "design": {"dopant": "Ga", "codopant": "Al", "share": 50}, "added_cations_1e14_per_cm2": {"Al": 3.63, "Ga": 3.63}, "method": "Learned potentials made this structure. NEP89 quenched the two films, and PET-MAD relaxed them, and then, with every mass set to 25 u, melted the middle of the stack at 5000 K, held it at 3200 K for 4.5 ps, cooled it to 1400 K in 9 ps and then to 100 K, and relaxed it. r²SCAN at 500 eV (PAW, Γ point, dipole correction) then relaxed it for up to 12 steps, towards 0.12 eV/Å. Atoms tagged 0 stayed where the potentials put them, and those tagged 2 moved as one body. The undoped stacks' and crystalline oxides' values were calculated beforehand in the DFT code, with the same PAW files. A threshold shift is the vacuum step of a blank, which is the same stack with a layer of HfO₂, less this stack's.", "check_against_measurements": "This method missed its check: for six elements, differences between mean shifts were 0.32 V off, where 0.25 was allowed and predicting no change gives 0.44. That supports a large change's direction, and not its size. The other quantities are unchecked. Measured with Al alone, in other stacks: +40 mV for each 10¹⁴/cm² (Suarez-Segovia et al., IEEE Electron Device Letters), and +0.12 V for 0.56 nm of its oxide (Zheng et al., IEEE Transactions on Electron Devices, 2022). No measured shift was compared for Ga.", "limits": "There is no silicon channel, gate metal or fixed charge, and the layer was put at the interface by hand. The potentials have no explicit long-range electrostatics. PET-MAD's energies favour large dipoles more than r²SCAN's do, so it probably exaggerates differences between layers. The slab's free faces can set its gap. The melt's height is fixed by an assumed volume for each oxide, which the added thickness mostly repeats.", "note": "This is one small glass. Its step scatters from glass to glass by 0.6 to 1.2 V, depending on the layer, so only the mean of many is a prediction. A state's shares are as the DFT code divides it among the atoms, and another division would give other shares.", "zero_of_the_shifts": "The blank only adds HfO₂ to HfO₂, which should shift nothing, yet its vacuum step lies 0.26 ± 0.05 V from that of the stack with no layer, for an unknown cause. So the zero of these shifts is unsure by about that much, and those from the blank were mostly more negative than the measured ones.", "threshold_shift_of_all_cells_V": {"mean": 0.173, "standard_error": 0.076, "cells": 128, "mean_from_the_stack_with_no_layer": 0.437}, "r2SCAN": {"vacuum_step_hafnia_less_silica_eV": -0.975, "slab_gap_eV": 4.003, "highest_filled_state_shares": {"O": 0.95, "Si": 0.0, "Hf": 0.04, "Ga": 0.0, "Al": 0.01}, "lowest_empty_state_shares": {"O": 0.41, "Si": 0.0, "Hf": 0.58, "Ga": 0.0, "Al": 0.01}, "threshold_shift_V": -0.414, "largest_force_left_eV_per_angstrom": 0.101, "dopants": {"Al": {"effective_coordination_number": 4.07, "oxygen_bond_angstrom": 1.788, "share_of_its_oxygens_on_Si": 0.31, "share_of_its_oxygens_on_Hf": 0.94}, "Ga": {"effective_coordination_number": 3.71, "oxygen_bond_angstrom": 1.826, "share_of_its_oxygens_on_Si": 0.64, "share_of_its_oxygens_on_Hf": 0.5}}, "Si_O_Si_bridges": 38, "oxygens_on_one_Si": 20, "O_O_bonds": 0}, "structure_from_the_learned_potentials": {"cell_angstrom": [10.5, 10.5, 28.0], "elements": "O O O Si O O Si Si O O O O O O Si O O Si Si O O O Si O O Si Si Si Si O O O Si Si O O O O O O O O O Si O Si O O O O O O Si Si Si O Si O Si O Si O O Si O Si Si O O O O O O O Hf O O O Hf O O O Hf O O O O Hf Hf Hf O Hf Hf Hf O Hf Hf O Hf O Hf Hf O O O Hf Hf O O O O O Hf O O O Hf O O O Hf Hf O Hf O Hf Hf O O O O O O O O O Hf O O O O O O O O Ga Ga O Al O Al O Al O O Ga O O O O Al O O Ga", "tags": "00101011101100111000011000001111010101111000110011001100011111110000110021212221121112122211212111211121221221111212221222212111111222112222121211111111111111111111", "positions_angstrom": [[1.993, 1.491, 8.621], [4.124, 2.274, 7.224], [3.687, 8.974, 9.88], [9.264, 4.665, 5.7], [8.544, 9.117, 9.954], [5.684, 2.677, 5.193], [4.681, 10.074, 9.261], [4.428, 5.95, 12.268], [6.119, 10.033, 9.977], [8.797, 4.752, 7.255], [0.906, 9.517, 16.542], [0.522, 5.645, 9.17], [2.145, 7.383, 7.685], [10.11, 0.345, 8.377], [6.997, 8.728, 10.315], [10.44, 4.566, 11.428], [3.312, 3.35, 9.651], [0.971, 0.713, 7.614], [4.201, 2.12, 5.619], [4.209, 0.537, 5.257], [8.827, 8.846, 5.71], [4.819, 2.759, 11.629], [8.675, 10.448, 9.013], [0.707, 1.694, 6.331], [6.186, 9.282, 5.689], [2.077, 8.446, 6.452], [9.853, 7.606, 6.02], [4.667, 9.713, 6.077], [3.681, 2.09, 10.67], [7.807, 0.85, 15.228], [6.688, 8.282, 11.83], [6.594, 4.365, 9.163], [0.854, 7.152, 8.649], [9.804, 4.994, 10.038], [7.365, 2.613, 7.324], [4.498, 9.628, 13.885], [4.688, 10.034, 7.666], [3.402, 6.736, 11.273], [10.325, 6.785, 14.955], [1.279, 7.963, 10.022], [2.827, 1.456, 11.845], [10.065, 7.369, 7.646], [2.804, 2.816, 5.046], [7.881, 3.848, 8.242], [4.302, 1.074, 9.632], [0.06, 3.568, 12.674], [1.689, 9.894, 7.056], [1.978, 3.761, 7.323], [8.642, 6.078, 10.31], [6.403, 7.606, 9.294], [3.549, 8.567, 5.776], [7.71, 10.076, 7.713], [2.846, 9.376, 13.745], [0.196, 5.238, 15.133], [2.926, 2.761, 8.192], [8.186, 3.61, 5.027], [1.425, 3.113, 5.937], [8.033, 0.383, 12.619], [8.262, 10.218, 14.085], [9.652, 9.506, 14.276], [8.498, 1.631, 11.659], [8.399, 1.149, 10.094], [9.922, 2.119, 12.266], [2.681, 8.157, 10.842], [9.304, 6.249, 5.284], [7.235, 2.443, 5.702], [7.643, 9.903, 6.102], [7.726, 0.898, 5.411], [9.068, 3.669, 9.365], [10.124, 4.735, 16.599], [0.268, 4.088, 5.367], [0.856, 7.983, 5.468], [8.304, 4.81, 22.92], [6.346, 9.68, 17.21], [1.759, 3.057, 22.544], [3.919, 0.164, 16.613], [8.301, 1.311, 22.916], [0.288, 10.058, 21.159], [9.674, 8.308, 21.446], [7.484, 0.993, 18.938], [1.466, 7.984, 18.852], [0.286, 3.06, 21.157], [3.579, 6.418, 15.356], [2.476, 9.01, 12.207], [6.754, 4.812, 18.61], [3.011, 10.065, 20.961], [4.297, 8.4, 19.351], [1.76, 10.058, 22.547], [1.76, 6.557, 22.54], [7.011, 6.558, 22.548], [2.36, 8.037, 14.615], [1.901, 0.94, 16.292], [4.426, 8.31, 21.443], [7.698, 9.433, 18.999], [3.054, 8.31, 22.913], [5.616, 0.266, 15.52], [8.135, 5.064, 16.968], [6.204, 2.127, 17.011], [7.007, 3.058, 22.545], [1.817, 5.042, 15.12], [6.488, 2.68, 18.985], [0.232, 3.04, 18.441], [0.611, 1.309, 22.973], [2.071, 0.323, 18.364], [3.054, 4.808, 22.911], [9.674, 1.308, 21.445], [8.538, 1.315, 17.07], [5.863, 8.312, 22.973], [5.536, 3.057, 21.155], [6.655, 7.633, 18.728], [10.193, 1.264, 19.3], [8.589, 3.16, 18.04], [3.919, 10.199, 18.641], [3.013, 6.56, 20.957], [4.28, 5.246, 19.364], [5.538, 6.56, 21.158], [4.421, 1.308, 21.445], [0.613, 4.811, 22.97], [9.412, 8.47, 19.414], [8.262, 10.059, 20.962], [7.009, 10.058, 22.545], [9.672, 4.809, 21.446], [8.304, 8.308, 22.918], [3.332, 2.734, 13.373], [0.613, 8.306, 22.971], [2.156, 6.173, 19.053], [0.395, 9.63, 18.522], [4.821, 1.371, 19.327], [3.891, 4.741, 13.165], [9.004, 9.93, 17.534], [5.172, 1.963, 14.486], [8.261, 6.558, 20.962], [0.288, 6.558, 21.151], [5.862, 4.808, 22.97], [2.686, 2.529, 15.299], [2.11, 0.142, 14.384], [4.425, 4.808, 21.441], [5.86, 1.308, 22.971], [3.007, 3.054, 20.958], [3.053, 1.31, 22.921], [10.466, 1.71, 16.662], [8.258, 3.062, 20.961], [2.04, 2.982, 17.643], [5.54, 10.059, 21.152], [6.898, 9.282, 14.411], [6.224, 3.658, 11.014], [0.386, 8.464, 15.145], [4.366, 4.504, 15.896], [2.679, 4.012, 16.373], [0.611, 4.856, 19.264], [6.409, 7.895, 16.937], [5.758, 5.45, 11.389], [5.794, 8.488, 13.284], [9.97, 4.304, 14.006], [7.724, 6.896, 16.473], [6.894, 6.074, 9.985], [4.889, 7.499, 16.233], [7.592, 2.948, 11.829], [4.87, 6.988, 13.48], [2.718, 5.869, 17.18], [5.774, 6.197, 19.253], [7.304, 4.194, 15.493], [1.597, 3.38, 12.953], [5.75, 3.338, 15.598]]}, "structure_after_r2SCAN": {"cell_angstrom": [10.5, 10.5, 28.0], "elements": "O O O Si O O Si Si O O O O O O Si O O Si Si O O O Si O O Si Si Si Si O O O Si Si O O O O O O O O O Si O Si O O O O O O Si Si Si O Si O Si O Si O O Si O Si Si O O O O O O O Hf O O O Hf O O O Hf O O O O Hf Hf Hf O Hf Hf Hf O Hf Hf O Hf O Hf Hf O O O Hf Hf O O O O O Hf O O O Hf O O O Hf Hf O Hf O Hf Hf O O O O O O O O O Hf O O O O O O O O Ga Ga O Al O Al O Al O O Ga O O O O Al O O Ga", "tags": "00101011101100111000011000001111010101111000110011001100011111110000110021212221121112122211212111211121221221111212221222212111111222112222121211111111111111111111", "positions_angstrom": [[1.993, 1.491, 8.621], [4.124, 2.274, 7.224], [3.67, 9.014, 9.856], [9.264, 4.665, 5.7], [8.548, 9.143, 9.954], [5.684, 2.677, 5.193], [4.687, 10.097, 9.254], [4.403, 5.989, 12.195], [6.115, 10.051, 9.987], [8.797, 4.752, 7.255], [0.856, 9.576, 16.417], [0.536, 5.643, 9.163], [2.145, 7.383, 7.685], [10.11, 0.345, 8.377], [7.001, 8.747, 10.299], [10.389, 4.607, 11.42], [3.314, 3.361, 9.642], [0.971, 0.713, 7.614], [4.201, 2.12, 5.619], [4.209, 0.537, 5.257], [8.827, 8.846, 5.71], [4.841, 2.791, 11.604], [8.671, 10.463, 9.002], [0.707, 1.694, 6.331], [6.186, 9.282, 5.689], [2.077, 8.446, 6.452], [9.853, 7.606, 6.02], [4.667, 9.713, 6.077], [3.713, 2.106, 10.652], [7.791, 0.905, 15.142], [6.684, 8.272, 11.801], [6.587, 4.383, 9.13], [0.854, 7.152, 8.649], [9.793, 5.01, 10.011], [7.365, 2.613, 7.324], [4.481, 9.666, 13.812], [4.688, 10.034, 7.666], [3.38, 6.768, 11.2], [10.308, 6.824, 14.799], [1.252, 7.995, 10.0], [2.862, 1.453, 11.816], [10.065, 7.369, 7.646], [2.804, 2.816, 5.046], [7.881, 3.848, 8.242], [4.33, 1.108, 9.599], [0.039, 3.571, 12.628], [1.689, 9.894, 7.056], [1.978, 3.761, 7.323], [8.629, 6.103, 10.227], [6.412, 7.648, 9.248], [3.549, 8.567, 5.776], [7.71, 10.076, 7.713], [2.831, 9.438, 13.679], [0.178, 5.282, 15.043], [2.926, 2.761, 8.192], [8.186, 3.61, 5.027], [1.425, 3.113, 5.937], [7.982, 0.418, 12.546], [8.229, 10.266, 14.012], [9.622, 9.552, 14.165], [8.474, 1.665, 11.607], [8.364, 1.186, 10.043], [9.907, 2.124, 12.208], [2.659, 8.195, 10.803], [9.304, 6.249, 5.284], [7.235, 2.443, 5.702], [7.643, 9.903, 6.102], [7.726, 0.898, 5.411], [9.071, 3.669, 9.356], [10.108, 4.829, 16.523], [0.268, 4.088, 5.367], [0.856, 7.983, 5.468], [8.268, 4.868, 22.796], [6.302, 9.744, 17.12], [1.723, 3.115, 22.42], [3.882, 0.232, 16.526], [8.265, 1.369, 22.792], [0.252, 10.116, 21.035], [9.638, 8.365, 21.322], [7.451, 1.07, 18.836], [1.42, 8.048, 18.733], [0.25, 3.117, 21.033], [3.548, 6.473, 15.262], [2.444, 9.046, 12.156], [6.722, 4.884, 18.5], [2.975, 10.123, 20.837], [4.246, 8.438, 19.228], [1.724, 10.116, 22.422], [1.724, 6.615, 22.416], [6.975, 6.616, 22.424], [2.335, 8.108, 14.554], [1.869, 1.0, 16.202], [4.39, 8.368, 21.319], [7.658, 9.509, 18.881], [3.018, 8.368, 22.788], [5.584, 0.327, 15.444], [8.113, 5.141, 16.88], [6.188, 2.191, 16.908], [6.971, 3.115, 22.421], [1.797, 5.088, 15.02], [6.448, 2.748, 18.886], [0.208, 3.108, 18.358], [0.575, 1.367, 22.848], [2.019, 0.373, 18.262], [3.018, 4.865, 22.787], [9.638, 1.366, 21.321], [8.519, 1.409, 16.978], [5.827, 8.37, 22.849], [5.5, 3.115, 21.031], [6.613, 7.703, 18.621], [10.136, 1.309, 19.172], [8.572, 3.248, 17.952], [3.864, 10.247, 18.547], [2.977, 6.618, 20.833], [4.254, 5.305, 19.244], [5.502, 6.618, 21.034], [4.385, 1.365, 21.321], [0.577, 4.869, 22.846], [9.364, 8.535, 19.292], [8.226, 10.116, 20.838], [6.973, 10.116, 22.421], [9.636, 4.866, 21.321], [8.268, 8.366, 22.794], [3.317, 2.772, 13.324], [0.577, 8.363, 22.847], [2.116, 6.25, 18.941], [0.337, 9.688, 18.388], [4.785, 1.423, 19.208], [3.855, 4.783, 13.08], [8.951, 10.008, 17.413], [5.154, 2.013, 14.412], [8.225, 6.616, 20.838], [0.252, 6.616, 21.027], [5.826, 4.866, 22.846], [2.665, 2.59, 15.238], [2.107, 0.219, 14.293], [4.389, 4.866, 21.317], [5.824, 1.366, 22.847], [2.971, 3.112, 20.834], [3.017, 1.368, 22.797], [10.445, 1.786, 16.567], [8.222, 3.12, 20.837], [2.019, 3.06, 17.57], [5.504, 10.117, 21.028], [6.876, 9.326, 14.354], [6.223, 3.706, 10.982], [0.35, 8.505, 15.026], [4.345, 4.566, 15.792], [2.659, 4.078, 16.296], [0.571, 4.93, 19.17], [6.387, 7.96, 16.826], [5.736, 5.491, 11.327], [5.778, 8.516, 13.242], [9.957, 4.285, 13.97], [7.716, 6.973, 16.381], [6.879, 6.106, 9.928], [4.879, 7.557, 16.11], [7.599, 3.003, 11.786], [4.835, 7.029, 13.401], [2.683, 5.939, 17.075], [5.737, 6.265, 19.136], [7.286, 4.266, 15.411], [1.582, 3.388, 12.866], [5.733, 3.403, 15.507]]}, "run_times": ["melt and quench of 2 cells with the learned potential PET-MAD, 64 runs (164 atoms): 2,013 to 5,082 s each on 4 vCPUs (AMD EPYC, Intel Xeon).", "r²SCAN relaxation, 128 runs (164 atoms): 107 to 628 s each on 16 vCPUs (AMD EPYC, Intel Xeon).", "HSE06 single point, 4 runs (164 atoms): 346 to 918 s each on 16 vCPUs (AMD EPYC, Intel Xeon)."]}